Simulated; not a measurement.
{"formula": "Ti2FeCo", "space_group": "P4/mmm", "property": "plasma frequency and Fermi velocity", "method": {"name": "r²SCAN", "program": "The DFT code and BoltzTraP2 26.3.1", "known_error": "In our tests on 28 metals, its plasma frequencies missed the measured ones by 13% in the median and were mostly too high, most of all in the magnets Fe and FeSn, at 1.7 and 2.6 times the measured."}, "notes": ["BoltzTraP2 interpolated the bands from 336 irreducible k-points. The sums over the Fermi surface are at 300 K, without spin–orbit coupling. The plasma frequency is Drude's, unscreened. All electrons are taken to have one mean free path λ, which isn't calculated. Correlations that make electrons heavier are left out.", "These are the figures of the magnetic order that is given, and can change much with that order.", "The remaining notes are on the crystal's structure and ground state.", "r²SCAN puts the magnetic metals Cr, Fe and Co too low in energy beside many of their compounds, so one that has been made can seem unstable, most of all where that element is among its competing phases.", "r²SCAN can give a metal moments that are too large, or that the real one lacks, and can choose the wrong order."], "values": {"plasma_frequency_eV": 4.79, "rms_fermi_velocity_1e5_m_per_s": 5.13, "resistivity_times_mean_free_path_1e-16_ohm_m2": 11.3, "lowest_plasma_frequency_eV": 4.75, "highest_plasma_frequency_eV": 4.86, "resistivity_times_mean_free_path_along_best_axis_1e-16_ohm_m2": 11.0, "resistivity_times_mean_free_path_along_worst_axis_1e-16_ohm_m2": 11.5, "spin_polarisation_of_current_percent": 68}, "structure": {"cell": {"a": 4.221, "c": 2.98}, "sites": [["Ti", "2e", 0, 0.5, 0.5], ["Fe", "1a", 0, 0, 0], ["Co", "1c", 0.5, 0.5, 0]], "relaxed_in": "r²SCAN", "starting_structure": "a calculated one from the Alexandria database"}, "ground_state": {"method": "r²SCAN", "program": "dft", "energy_above_hull_meV_per_atom": 2, "magnetic_order": "ferrimagnetic"}, "notes_on_the_results": {"notes": ["The plasma frequency is 4.75 eV in the ab plane and 4.86 along c, with a root mean square of 4.79.", "The resistivity times λ is 11.5 × 10⁻¹⁶ Ω m² in the ab plane and 11.0 along c, with a harmonic mean of 11.3.", "The mean plasma frequency is 4.39 eV for the majority spin and 1.92 eV for the minority spin, which add in squares. In these sums the two spins have 0.33 and 0.11 states per eV and atom, with root-mean-square velocities of 5.43 and 4.12 × 10⁵ m/s. With one relaxation time, the current's spin polarisation is 68%, in favour of the majority spin."]}, "run_times": {"this_property": ["r²SCAN single point with band energies (4 atoms, 3,872 k-points, bands at 140 k-points, spin-polarised): 41 s on 4 vCPUs (Intel Xeon).", "r²SCAN single point with band energies, 2 runs (4 atoms, 3,872 k-points, spin-polarised): 16 s (bands at 320 k-points) and 18 s (bands at 336 k-points) on 16 vCPUs (Intel Xeon).", "BoltzTraP2, band interpolation and Boltzmann transport, 2 runs (4 atoms, 12 bands): 15 s (336 irreducible k-points) and 17 s (140 irreducible k-points) on 4 vCPUs (AMD EPYC).", "Together these used 14 vCPU-minutes."]}}